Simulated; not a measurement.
{"formula": "BaBi2O6", "space_group": "P-31m", "property": "point defect", "of": {"defect": "W on Bi's site"}, "method": {"name": "DD-RSH-CAM supercell at one k-point, with the atoms held where r²SCAN left them after a search in PBEsol, and corrected for its size", "program": "VASP 6.6.1, with our DFT code for the band gap and the permittivities, and pydefect 0.10.1 for the correction", "known_error": "Seventeen donors' levels were 0.19 eV from measured ones on average, but the six deeper than 0.1 eV were 0.4 off and the worst 1.7."}, "notes": ["Charges from +1 to −1 were calculated, in a supercell of 54 atoms whose images lie 9.7 Å apart. There, at one mean-value k-point, away from Γ, VASP relaxed eight defect structures with PBEsol, and then, with r²SCAN, the best at each charge that the defect held. A relaxation stops, often at its first step in the second functional, once it is predicted to gain under 4 meV more in the first or 8 meV in the second, and that gain is counted. One that runs out of steps may have up to 50 meV left. The size correction (after Kumagai and Oba) uses a static permittivity of 8.3 to 13.0 by axis.", "Where W has a partly filled d or f shell, its levels are less sure, since its structures and spins come from semilocal functionals, and a hybrid too can misplace such a shell.", "Each charge's spin was chosen at a k-point that splits degenerate levels, and in PBEsol unless another came close there, so a higher one may be the true one. Only the nearest neighbours are listed, so longer bonds may be left out.", "In our tests on nine oxides of Zn, Cd or main-group metals, DD-RSH-CAM's gap was always wider than the measured one, by 0.7 eV on average. So this gap may be too wide, and levels may lie nearer one edge or both than is given.", "Spin–orbit coupling is left out, though it is strong in the 5d shell of W, so any level or spin that involves that shell is less sure.", "The remaining notes are on the crystal's structure and ground state.", "The gap in r²SCAN is typically 20 to 30% too narrow, by our tests."], "caution": "Some of these results are doubtful; see the notes after them.", "values": {"host_band_gap_eV": 4.19, "stable_charges": null, "transition_levels": [{"charges": "+1/-1", "above_valence_band_eV": null, "below_conduction_band_eV": null}]}, "structure": {"cell": {"a": 5.606, "c": 5.779}, "sites": [["Ba", "1a", 0, 0, 0], ["Bi", "2d", "1/3", "2/3", 0.5], ["O", "6k", 0.3805, 0, 0.295]], "relaxed_in": "r²SCAN", "starting_structure": "a calculated one, made by putting other elements into a structure from the Materials Project or the Crystallography Open Database and relaxing it with the learned potential PET-OMat"}, "ground_state": {"method": "r²SCAN", "program": "our DFT code", "energy_above_hull_meV_per_atom": 0, "magnetic_order": "none"}, "notes_on_the_results": {"notes": ["VASP then ran DD-RSH-CAM on two of the defect's structures and on the perfect cell, with the atoms held. Those are the states that were stable in r²SCAN or might become so, with any other spin that lay lowest in PBEsol but that neither of the two could hold, and the hybrid hasn't tested any other charge. The valence-band top is the perfect cell's highest level, moved by r²SCAN's step from its k-point to the true top, and the gap of 4.2 eV is DD-RSH-CAM's by our DFT code. These values leave out spin–orbit coupling, which widens the ground state's gap by 0.03 eV. DD-RSH-CAM's share of exact exchange falls from 100% at short range to 25% at long range, which is the inverse of the crystal's electronic permittivity, and is half way between at 0.4 Å.", "As the Fermi level rises through the gap, the defect's charge seems to go from +1 to −1. (+1/−1) isn't settled: at a charge of 0, the search for a trapped electron found only one that has at most a quarter of its orbital on any one atom, and whose depth this method can't give. Such a carrier can still be a small polaron that one atom shares with its neighbours. By r²SCAN or r²SCAN+rVV10, with the self-interaction taken out, most that we examined had over two thirds of their orbital on seven atoms. Whatever that state's energy, the charges +1 and −1 cross 3.35 eV above the valence-band top and 0.84 eV below the conduction-band bottom, so the donor level is at least that deep. The charge of −1 may not be stable at all, since the state at a charge of 0 may lie lower.", "Counting from the valence-band top, the study from r²SCAN's energies, in HSE06's gap of 2.8 eV, has (+1/−1) unsettled at 2.57 eV. Not all of that study's levels are settled.", "At a charge of +1, it has 6 O at 1.93 Å, where Bi had 6 O at 2.11 Å. At a charge of −1, it has 6 O at 1.83 to 2.04 Å, where Bi had 6 O at 2.11 Å.", "At a charge of −1, DD-RSH-CAM leaves a force of 1.0 eV/Å, net of any in the perfect cell, on an atom, so that state might gain up to some tenths of an eV by relaxing.", "The remaining notes are on the crystal's structure and ground state.", "Learned potentials relaxed some other structures of this formula and put them higher, and DFT didn't calculate them, so one may still be lower."]}, "run_times": {"this_property": ["Our DFT code, r²SCAN DFPT permittivity and Born charges with their ground state (9 atoms, 5×5×5 k-mesh, further k-points of its own for the field's response): 10 s on 16 vCPUs (AMD EPYC).", "Our DFT code, RPA@r²SCAN dielectric matrix at one q-point with its ground state (9 atoms, 3 k-points, 656 empty bands, 150 eV screening cutoff): 9 s on 16 vCPUs (AMD EPYC).", "Our DFT code, DD-RSH-CAM single point (9 atoms, 4×4×4 k-mesh): 13 s on 16 vCPUs (AMD EPYC).", "Our DFT code, DD-RSH-CAM's screened stand-in single point with band energies (9 atoms, 4×4×4 k-mesh, bands at 2 k-points): 24 s on 16 vCPUs (AMD EPYC).", "Our DFT code, HSE06 single point with band energies (9 atoms, 4×4×4 k-mesh, bands at 2 k-points): 25 s on 16 vCPUs (AMD EPYC).", "Our DFT code, r²SCAN single point with band energies (9 atoms, 5×5×5 k-mesh, bands at 4 k-points): 10 s on 4 vCPUs (AMD EPYC).", "Our DFT code, r²SCAN DFPT Γ-point phonons, permittivity and Born charges with their ground state (9 atoms, 5×5×5 k-mesh, further k-points of its own for the field's response): 27 s on 16 vCPUs (AMD EPYC).", "pydefect, finite-size charge corrections, 14 runs: 2 to 3 s each on 4 vCPUs, summing to 31 s.", "Its runs, timed or not, include those on the perfect crystal, and the semilocal search for the defect's structures."]}}